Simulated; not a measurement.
{"formula": "ScAgIn", "space_group": "P-6m2", "property": "relaxed structure and formation energy", "method": {"name": "r²SCAN", "program": "dft", "known_error": "On alloys and other crystals with few anions or none in our tests, it missed measured formation enthalpies by 0.05 eV per atom and volumes by 1.5% on average. Its competing phases and elements may have used any of our builds. Put on one zero, their energies agreed within 0.13 meV per atom in nine of ten, but about one magnetic run in fifty ended in another state."}, "notes": ["A learned potential took the relaxation's first steps, and DFT finished it. No distortion of lower symmetry was looked for, except any that an order of spins or orbitals brings, so the crystal may be unstable against one.", "The hull is built from a list of measured and predicted phases of these elements, in the same method. Most of those were relaxed by a learned potential and then loosely by DFT, which in a few left the potential's cell as it was.", "In our tests the cohesive energies of 22 transition metals missed by 0.4 eV per atom on average, and a compound carries its elements' errors in proportion.", "The states at the Fermi level are averaged over about 0.1 eV.", "The formation energy is relative to hcp Sc (ferromagnetic in r²SCAN, unlike the real metal; the moments lower that metal by about 40 meV per Sc atom), fcc Ag and tetragonal In.", "r²SCAN can give a metal moments that are too large, or that the real one lacks, and can choose the wrong order."], "caution": "Some of these results are doubtful; see the notes after them.", "structure": {"cell": {"a": 4.739, "c": 3.215}, "sites": [["Sc", "1a", 0, 0, 0], ["Ag", "1d", "1/3", "2/3", 0.5], ["In", "1f", "2/3", "1/3", 0.5]], "relaxed_in": "r²SCAN", "before_relaxation": {"source": "a calculated one from the Alexandria database", "space_group": "P-6m2", "cell": {"a": 4.786, "c": 3.199}, "sites": [["Sc", "1a", 0, 0, 0], ["Ag", "1d", "1/3", "2/3", 0.5], ["In", "1f", "2/3", "1/3", 0.5]]}}, "values": {"formation_energy_eV_per_atom": -0.389, "energy_above_hull_meV_per_atom": 21, "cohesive_energy_eV_per_atom": 3.49, "band_gap_eV": 0.0, "states_at_fermi_level_per_eV_per_atom": 0.59, "unenhanced_sommerfeld_coefficient_mJ_per_K2_per_mol_of_atoms": 1.4, "density_g_per_cm3": 7.11, "volume_Å3_per_atom": 20.84, "magnetic_order": "ferromagnetic", "kind_of_order_is_decided_in_this_method": true, "net_moment_μB_per_formula_unit": 0.39, "dimensions_of_bonding": 3, "is_polar": false, "nearest_neighbours_Å": {"Ag–In": 2.74, "Sc–Ag": 3.17}, "neighbours": {"Sc": "6 Ag at 3.17 Å, 6 In at 3.17 Å and 2 Sc at 3.21 Å", "Ag": "3 In at 2.74 Å, 6 Sc at 3.17 Å and 2 Ag at 3.21 Å", "In": "3 Ag at 2.74 Å, 6 Sc at 3.17 Å and 2 In at 3.21 Å"}, "lowest_mixture_of_other_formulas": [{"formula": "ScAg2In", "space_group": "Fm-3m", "share_of_atoms": 0.667, "formation_energy_eV_per_atom": -0.337, "structure_is_from": "the Materials Project"}, {"formula": "ScIn", "space_group": "P4/mmm", "share_of_atoms": 0.333, "formation_energy_eV_per_atom": -0.556, "structure_is_from": "the Materials Project"}], "energy_above_that_mixture_meV_per_atom": 21}, "notes_on_the_results": {"notes": ["Another structure of this formula, one from OQMD in space group P-62m, lies 12 meV per atom below the crystal. That structure has a formation energy of −0.401 eV per atom and 20.6 Å³ per atom, and is listed with 9 atoms in its primitive cell. On its own mesh of k-points, that structure's gap is zero in r²SCAN."]}, "run_times": {"relaxation_and_ground_state": ["The learned potential PET-MAD, first guess at the structure, which DFT may not use (3 atoms): 10 s on 4 vCPUs (AMD EPYC).", "r²SCAN single point, 8 runs: from 3 s (3 atoms, 704 k-points, light settings) to 18 s (6 atoms, 384 k-points, spin-polarised, light settings) on 4 vCPUs (AMD EPYC), summing to 79 s.", "r²SCAN single point, 2 runs (spin-polarised): 24 s (12 atoms, 192 k-points, light settings) and 25 s (6 atoms, 2,058 k-points) on 16 vCPUs (AMD EPYC).", "r²SCAN relaxation (3 atoms, 768 k-points, spin-polarised, 5 steps): 16 s on 4 vCPUs (AMD EPYC).", "r²SCAN relaxation, 2 runs (spin-polarised, 5 steps): 15 s (3 atoms, 4,116 k-points) and 38 s (6 atoms, 2,058 k-points) on 16 vCPUs (AMD EPYC).", "r²SCAN single point with band energies (3 atoms, 4,116 k-points, bands at 272 k-points, spin-polarised): 37 s on 4 vCPUs (AMD EPYC).", "Together these used 37 vCPU-minutes."]}}